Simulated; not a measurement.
{"formula": "Zn4AsNBr2", "space_group": "I-4", "property": "refractive index and optical absorption", "method": {"name": "r²SCAN by independent particles, moved to HSE06's gap, without excitons, local fields, phonons or spin–orbit coupling", "program": "dft", "known_error": "In our tests on 54 crystals with direct gaps over 1.2 eV, it missed the refractive index measured below the gap by 3% on average, while Abbe numbers were about a quarter too high, and absorption near the edge was often only half the measured."}, "notes": ["The onsets share the error of HSE06's gap. In our tests on 150 semiconductors to which it gave 1 to 4 eV, HSE06 missed the measured gap by 0.3 eV on average, and was up to about 1 eV too narrow in ionic ones.", "The remaining notes are on the crystal's structure and ground state.", "The gap in r²SCAN is typically 20 to 30% too narrow, by our tests."], "caution": "Some of these results are doubtful; see the notes after them.", "structure": {"cell": {"a": 5.612, "c": 10.777}, "sites": [["Zn", "8g", 0.1531, 0.284, 0.1378], ["As", "2a", 0, 0, 0], ["N", "2c", 0, 0.5, 0.25], ["Br", "2b", 0, 0, 0.5], ["Br", "2d", 0, 0.5, 0.75]], "relaxed_in": "r²SCAN", "starting_structure": "a calculated one from the Open Quantum Materials Database"}, "values": {"refractive_index_at_long_wavelengths": 2.33, "electronic_permittivity": 5.44, "refractive_index_at_589_nm": 2.51, "refractive_index_at_589_nm_by_polarisation": {"across c": 2.53, "along c": 2.46}, "birefringence_at_long_wavelengths": 0.03, "birefringence_at_589_nm": 0.07, "abbe_number": null, "onset_of_direct_absorption_at_1_per_μm_eV": 2.3, "onset_above_band_gap_eV": 0.04, "onset_of_direct_absorption_at_10_per_μm_eV": 3.64, "direct_absorption_at_589_nm_per_μm": 0, "efficiency_of_an_ideal_solar_cell_0.5_μm_thick_by_direct_absorption_percent": 15.6}, "ground_state": {"method": "r²SCAN", "program": "dft", "energy_above_hull_meV_per_atom": 29, "magnetic_order": "none"}, "notes_on_the_results": {"notes": ["Every transition is moved up by 0.60 eV, which makes the least direct gap 2.26 eV, as in HSE06. That is also its band gap.", "The transition across r²SCAN's least direct gap, at Γ, is allowed: its Kane energy 2|p|²/m is 5.33 eV, as a mean over polarisations (8.0 across c and 0.00 along c). That is summed over the 2 transitions within about 0.03 eV of the lowest.", "Some polarisation reaches 1 per μm at 2.28 eV, and at 2.69 eV all of them do, a spread of 0.41 eV. By axis, it is first reached at 2.28 eV across c and 2.69 eV along c.", "Up to 9 eV, the mean ε₂, smoothed by 0.1 eV, has peaks of 6.1 at 5.2 eV and 8.5 at 6.9 eV.", "The mean index rises by 0.1463 from 656 to 486 nm, for an Abbe number of 10.3, which doesn't count, since the crystal absorbs at or near those wavelengths.", "Sunlight (AM1.5G) offers 9.6 mA/cm² above the band gap of 2.26 eV, of which a film 500 nm thick on a mirror, with no reflection at its front, absorbs 8.7. With only the radiative loss of a perfect absorber with that gap, a film's efficiency would be 15.6%.", "Spin–orbit coupling, which is left out, narrows the band gap by 0.08 eV, and may move the onsets by as much."]}, "run_times": {"this_property": ["HSE06 single point with band energies (8 atoms, 4×4×4 k-mesh, bands at 2 k-points): 22 s on 16 vCPUs (Intel Xeon).", "r²SCAN single point with independent-particle optics (8 atoms, 5×5×5 k-mesh, 74 bands, k·p interpolation between the k-points): 37 s on 4 vCPUs (Intel Xeon).", "r²SCAN single point with independent-particle optics (8 atoms, 5×5×5 k-mesh, 1 k-point for the optics, 14 empty bands): 22 s on 4 vCPUs (Intel Xeon).", "Together these used 9.8 vCPU-minutes."]}}